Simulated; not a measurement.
{"series": "AlH(CH3)I* → AlHI* + CH3*, on the clean faces of conductors", "what_changes": "the face", "about": "These values are gathered from the members' own records, and the series may have further members that aren't given here. A pair of members is compared in the methods that have both. The methods disagree on it if two put it in opposite orders, each by more than any stated margin, and it's otherwise too close to tell if one is within that margin. Signs are counted likewise. A percentage is null where the mean size is within the margin. Agreement between methods doesn't show that they're right.", "quantities": [{"quantity": "the reaction's energy, in eV", "methods_and_checks": ["Plane-wave PAW DFT. rev-vdW-DF2 made the structures and vibrations, from starts that learned potentials proposed, and r²SCAN+rVV10, optB88-vdW and RPBE are single points on those structures. optB88-vdW is close kin to rev-vdW-DF2, so their agreement shows little, and RPBE has no dispersion, so it binds large fragments too weakly. A star marks what is adsorbed. Each fragment is alone in its cell on a clean face, where a film that grows is crowded and rough. Energies are electronic, with no zero-point energy unless they say so. Against 9 binding energies of H, O and small molecules on Ru, Rh and Ir, derived from measurements, the mean absolute error was 0.33 eV (29% of the mean size) in rev-vdW-DF2, 0.49 (43%) in r²SCAN+rVV10, 0.33 (29%) in optB88-vdW and 0.29 (25%) in RPBE. In rev-vdW-DF2, all of them were too strong. RPBE's error is mostly that of NH₃ and two alkanes, which it binds too weakly or not at all. In rev-vdW-DF2, 7 differences between them of over 0.2 eV (0.61 on average) were 25% off, and 100% had the right sign. So rev-vdW-DF2 missed our pass mark (0.2 eV and 25%, with differences under 50% off and 85% right in sign). Trends between faces are barely tested. No measured case had a halogen, a precursor or a large ligand, or was on Mo or a compound. In all 26 whole reactions that were checked against tabulated enthalpies (of metal halides, carbonyls and RuO₄), all four methods put the way from the gaseous precursor to the film too far uphill, by a mean 1.6 to 1.9 eV a molecule (47% to 57% of the mean size). Their spread doesn't show this error, and how it's shared among the steps is unknown."], "members": [{"member": "Al₃Sc(111)", "rev-vdW-DF2": 0.19, "r²SCAN+rVV10": 0.19, "optB88-vdW": 0.19, "RPBE": 0.2}, {"member": "Al₃Ta(110)", "rev-vdW-DF2": 0.68, "r²SCAN+rVV10": 0.77, "optB88-vdW": 0.67, "RPBE": 0.57}, {"member": "Al₃Ti(110)", "rev-vdW-DF2": 0.44, "r²SCAN+rVV10": 0.49, "optB88-vdW": 0.43, "RPBE": 0.34}, {"member": "γ-TiAl(110)", "rev-vdW-DF2": 0.36, "r²SCAN+rVV10": 0.41, "optB88-vdW": 0.35, "RPBE": 0.27}, {"member": "η₂-CuAl(001)", "rev-vdW-DF2": 0.12, "r²SCAN+rVV10": 0.17, "optB88-vdW": 0.11, "RPBE": 0.19}, {"member": "θ-CuAl₂(001)", "rev-vdW-DF2": 0.24, "r²SCAN+rVV10": 0.36, "optB88-vdW": 0.26, "RPBE": 0.29}, {"member": "θ-CuAl₂(101)", "rev-vdW-DF2": 0.25, "r²SCAN+rVV10": 0.26, "optB88-vdW": 0.25, "RPBE": 0.15}], "agreement": {"margin": 0.05, "all methods but RPBE": {"on_each_member's_sign": {"agree": 7, "disagree": 0}, "on_each_pair's_order": {"agree": 17, "disagree": 0, "too_close_to_tell": 4}}, "all methods": {"on_each_member's_sign": {"agree": 7, "disagree": 0}, "on_each_pair's_order": {"agree": 14, "disagree": 0, "too_close_to_tell": 7}}, "r²SCAN+rVV10 against rev-vdW-DF2": {"on_each_member's_sign": {"agree": 7, "disagree": 0}, "on_each_pair's_order": {"agree": 17, "disagree": 0, "too_close_to_tell": 4}, "mean_difference": 0.0529, "mean_absolute_difference_as_percent_of_the_mean_size": 16.2, "mean_absolute_difference_in_changes_between_members_as_percent_of_their_mean_size": 22.6}, "optB88-vdW against rev-vdW-DF2": {"on_each_member's_sign": {"agree": 7, "disagree": 0}, "on_each_pair's_order": {"agree": 19, "disagree": 0, "too_close_to_tell": 2}, "mean_difference": -0.00286, "mean_absolute_difference_as_percent_of_the_mean_size": 2.6, "mean_absolute_difference_in_changes_between_members_as_percent_of_their_mean_size": 5.2}, "RPBE against rev-vdW-DF2": {"on_each_member's_sign": {"agree": 7, "disagree": 0}, "on_each_pair's_order": {"agree": 14, "disagree": 0, "too_close_to_tell": 7}, "mean_difference": -0.0386, "mean_absolute_difference_as_percent_of_the_mean_size": 23.2, "mean_absolute_difference_in_changes_between_members_as_percent_of_their_mean_size": 41.3}}}, {"quantity": "the barrier, as the rise from the reactants to the highest of them, the top and the products, in eV", "methods_and_checks": ["Plane-wave PAW DFT. rev-vdW-DF2 made the structures and vibrations, from starts that learned potentials proposed, and r²SCAN+rVV10, optB88-vdW and RPBE are single points on those structures. optB88-vdW is close kin to rev-vdW-DF2, so their agreement shows little, and RPBE has no dispersion, so it binds large fragments too weakly. A star marks what is adsorbed. Each fragment is alone in its cell on a clean face, where a film that grows is crowded and rough. Energies are electronic, with no zero-point energy unless they say so. Against 15 barriers of small molecules on Ru, Rh, Ir and NiAl, derived from measurements (three are those of functionals that match molecular beams, one of them RPBE), the mean absolute error was 0.41 eV (46% of the mean size) in rev-vdW-DF2, 0.50 (55%) in r²SCAN+rVV10, 0.35 (39%) in optB88-vdW and 0.16 (18%) in RPBE. On average rev-vdW-DF2 put the 7 from the gas 0.56 eV (77%) too low, the 5 splittings on the surface 0.29 eV (31%) too low and the 3 recombinations 0.28 eV (22%) too high. In rev-vdW-DF2, 29 differences between them of over 0.2 eV (0.87 on average) were 58% off, and 86% had the right sign. So rev-vdW-DF2 missed our pass mark (0.2 eV and 25%, with differences under 50% off and 85% right in sign). RPBE met it. Trends between faces are barely tested. No measured case had a halogen, a precursor or a large ligand, or was on Mo or a silicide. In all 26 whole reactions that were checked against tabulated enthalpies (of metal halides, carbonyls and RuO₄), all four methods put the way from the gaseous precursor to the film too far uphill, by a mean 1.6 to 1.9 eV a molecule (47% to 57% of the mean size). Their spread doesn't show this error, and how it's shared among the steps is unknown."], "members": [{"member": "Al₃Sc(111)", "rev-vdW-DF2": 0.82, "r²SCAN+rVV10": 0.84, "optB88-vdW": 0.82, "RPBE": 0.95}, {"member": "Al₃Ta(110)", "note": "On a rigid slab the saddle has no imaginary mode, so its lowest one is left out of the rates.", "rev-vdW-DF2": 0.86, "r²SCAN+rVV10": 0.86, "optB88-vdW": 0.88, "RPBE": 0.87}, {"member": "Al₃Ti(110)", "rev-vdW-DF2": 0.44, "r²SCAN+rVV10": 0.49, "optB88-vdW": 0.43, "RPBE": 0.41}, {"member": "γ-TiAl(110)", "rev-vdW-DF2": 0.39, "r²SCAN+rVV10": 0.41, "optB88-vdW": 0.4, "RPBE": 0.4}, {"member": "η₂-CuAl(001)", "rev-vdW-DF2": 0.79, "r²SCAN+rVV10": 0.93, "optB88-vdW": 0.74, "RPBE": 0.75}, {"member": "θ-CuAl₂(001)", "rev-vdW-DF2": 0.57, "r²SCAN+rVV10": 0.54, "optB88-vdW": 0.61, "RPBE": 0.64}, {"member": "θ-CuAl₂(101)", "rev-vdW-DF2": 0.67, "r²SCAN+rVV10": 0.61, "optB88-vdW": 0.66, "RPBE": 0.66}], "agreement": {"margin": 0.05, "all methods but RPBE": {"on_each_member's_sign": {"agree": 7, "disagree": 0}, "on_each_pair's_order": {"agree": 15, "disagree": 2, "too_close_to_tell": 4}}, "all methods": {"on_each_member's_sign": {"agree": 7, "disagree": 0}, "on_each_pair's_order": {"agree": 15, "disagree": 3, "too_close_to_tell": 3}}, "r²SCAN+rVV10 against rev-vdW-DF2": {"on_each_member's_sign": {"agree": 7, "disagree": 0}, "on_each_pair's_order": {"agree": 16, "disagree": 1, "too_close_to_tell": 4}, "mean_difference": 0.02, "mean_absolute_difference_as_percent_of_the_mean_size": 7.0, "mean_absolute_difference_in_changes_between_members_as_percent_of_their_mean_size": 32.6}, "optB88-vdW against rev-vdW-DF2": {"on_each_member's_sign": {"agree": 7, "disagree": 0}, "on_each_pair's_order": {"agree": 17, "disagree": 0, "too_close_to_tell": 4}, "mean_difference": 0.0, "mean_absolute_difference_as_percent_of_the_mean_size": 3.1, "mean_absolute_difference_in_changes_between_members_as_percent_of_their_mean_size": 14.6}, "RPBE against rev-vdW-DF2": {"on_each_member's_sign": {"agree": 7, "disagree": 0}, "on_each_pair's_order": {"agree": 17, "disagree": 0, "too_close_to_tell": 4}, "mean_difference": 0.02, "mean_absolute_difference_as_percent_of_the_mean_size": 6.6, "mean_absolute_difference_in_changes_between_members_as_percent_of_their_mean_size": 30.5}}}]}